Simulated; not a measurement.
{"formula": "Li2GeMoN4", "space_group": "I-4", "property": "refractive index and optical absorption", "method": {"name": "r²SCAN by independent particles, moved to HSE06's gap, without excitons, local fields, phonons or spin–orbit coupling", "program": "dft", "known_error": "In our tests on 54 crystals with direct gaps over 1.2 eV, it missed the refractive index measured below the gap by 3% on average, while Abbe numbers were about a quarter too high, and absorption near the edge was often only half the measured."}, "notes": ["The onsets share the error of HSE06's gap. In our tests on 150 semiconductors to which it gave 1 to 4 eV, HSE06 missed the measured gap by 0.3 eV on average, and was up to about 1 eV too narrow in ionic ones.", "Coordinates of k are in the reciprocal axes of the conventional cell.", "The remaining notes are on the crystal's structure and ground state.", "The gap in r²SCAN is typically 20 to 30% too narrow, by our tests."], "values": {"refractive_index_at_long_wavelengths": 2.41, "electronic_permittivity": 5.83, "refractive_index_at_589_nm": 2.54, "refractive_index_at_589_nm_by_polarisation": {"across c": 2.51, "along c": 2.6}, "birefringence_at_long_wavelengths": 0.082, "birefringence_at_589_nm": 0.089, "abbe_number": 14, "onset_of_direct_absorption_at_1_per_μm_eV": 3.01, "onset_above_band_gap_eV": 0.24, "onset_of_direct_absorption_at_10_per_μm_eV": 3.89, "direct_absorption_at_589_nm_per_μm": 0, "efficiency_of_an_ideal_solar_cell_0.5_μm_thick_by_direct_absorption_percent": 4.2}, "structure": {"cell": {"a": 4.687, "c": 8.615}, "sites": [["Li", "2a", 0, 0, 0], ["Li", "2c", 0, 0.5, 0.25], ["Ge", "2b", 0, 0, 0.5], ["Mo", "2d", 0, 0.5, 0.75], ["N", "8g", 0.2023, 0.2475, 0.6262]], "relaxed_in": "r²SCAN", "starting_structure": "a calculated one from the Alexandria database"}, "ground_state": {"method": "r²SCAN", "program": "dft", "energy_above_hull_meV_per_atom": 65, "magnetic_order": "none"}, "notes_on_the_results": {"notes": ["Every transition is moved up by 0.85 eV, which makes the least direct gap 2.88 eV, as in HSE06. The band gap in HSE06 is 2.77 eV, and without phonons nothing is absorbed between the two.", "The transition across r²SCAN's least direct gap, at the zone-boundary point k = (0, 0, 1), is forbidden or nearly so: its Kane energy 2|p|²/m is under 0.01 eV. The first transition at that point whose mean Kane energy is 1 eV or more lies 0.97 eV higher.", "Some polarisation reaches 1 per μm at 2.98 eV, and at 3.17 eV all of them do, a spread of 0.19 eV. By axis, it is first reached at 2.98 eV across c and 3.17 eV along c.", "Up to 10 eV, the mean ε₂, smoothed by 0.1 eV, has peaks of 9.4 at 4.8 eV, 6.2 at 5.7 eV, 8.5 at 6.6 eV and 6.4 at 8.2 eV.", "Sunlight (AM1.5G) offers 3.3 mA/cm² above the band gap of 2.77 eV, of which a film 500 nm thick on a mirror, with no reflection at its front, absorbs 1.9 by direct transitions. With only the radiative loss of a perfect absorber with that gap, a film's efficiency would be 4.2%."]}, "run_times": {"this_property": ["HSE06 single point with band energies (8 atoms, 5×5×5 k-mesh, bands at 6 k-points): 13 s on 16 vCPUs (Intel Xeon).", "r²SCAN single point with independent-particle optics (8 atoms, 6×6×6 k-mesh, 55 bands, k·p interpolation between the k-points): 36 s on 4 vCPUs (Intel Xeon).", "r²SCAN single point with independent-particle optics (8 atoms, 6×6×6 k-mesh, 1 k-point for the optics, 17 empty bands): 11 s on 4 vCPUs (Intel Xeon).", "Together these used 6.6 vCPU-minutes."]}}